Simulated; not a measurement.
{"step": "IrCl(CO)3* → IrCl(CO)2* + CO*", "covered_by": "CH3CH(CH2)CH3*, 2 in the cell, or 2.0 a nm²", "abbreviations": {"CH3CH(CH2)CH3": "isobutyl, C4H9"}, "face": "IrAl(110)", "about": "Part of a network of reactions for the thermal atomic layer deposition of IrAl on itself. The slab was cut from the crystal at rev-vdW-DF2's lattice (a = 3.006 Å), and is 6.5 Å thick, with its lowest 50% of atoms held and Al and Ir outermost. In rev-vdW-DF2 it had the lowest surface energy, by only 1 to 3%, of 8 endings of 5 low-index faces that aren't polar, each in its smallest cell, at chemical potentials midway between those of the film's equilibria with its two neighbouring solids. In rev-vdW-DF2's tests of this slab with Cl, CO and an adatom, a finer k-mesh than the energies' moved an energy of adsorption by up to 0.04 eV (2.2%), a wider cell (where the site was the same) by 0.02 eV (1.0%), and more held layers by 0.08 eV (4.1%), where the percentages are of those energies' mean size.", "method": "Plane-wave PAW DFT in our DFT code. rev-vdW-DF2 made the structures and vibrations, from starts that learned potentials proposed, and r²SCAN+rVV10, optB88-vdW and RPBE are single points on those structures. optB88-vdW is close kin to rev-vdW-DF2, so their agreement shows little. RPBE has no dispersion, so it binds large fragments too weakly, to the slab and to each other. A star marks what is adsorbed. Energies are electronic, with no zero-point energy unless they say so. PET-MAD ran with D3 dispersion. The slab is Al32Ir32, with its lowest 32 atoms held, in a cell of 1.02 nm² by 25 Å, with a dipole correction. Its k-mesh is 2×2 shifted for structures and 3×3 for energies, which are extrapolated from a Gaussian smearing of 0.2 eV. Each energy had a search for lower electronic states. rev-vdW-DF2's also tested for a magnet, and the other methods have spin only where it found one. In a bond or a structure the slab's atoms are marked (s) and the layer's (l), and z is from the slab's highest atom under the layer alone. Atoms count as bonded within 1.22 times the sum of their covalent radii plus 0.1 Å, and hollows of different stacking aren't told apart. Wavenumbers are with the slab held still, so by the reduced mass the stretch of a bond to one of its atoms is too low, by up to about half where that atom is much the lighter. The layer is held still too, so the stretch of a heavy atom's bond to one of its light atoms can be several times too low. The layer's copies are spectators, and whatever the equation names is added to them. Every structure has that same count, which stay whole on the slab but are arranged anew, and its energy is taken against the layer alone, as its own search arranged it, which needn't be the lowest way. What is added can squeeze the spectators into the rest of a small cell, which can cost more than on a wide face at this coverage. Only a metal atom that is added, bare or in a complex, may bond to spectators, and not if one of its ligands is their like. Any other bond to one counts as another species, and so as another step. Whether such a layer would form, or last at a process's temperature, isn't tested here. Each reactant and product is at its lowest found, in a cell of its own with the whole layer. But IrCl(CO)3* was sought by landing the free molecule, so a lower form may lie behind a barrier. A path may pass through such a form, and the values still count from the given one.", "the_layer_alone_in_rev-vdW-DF2": {"copies_by_their_bonds": {"C to 1 Ir": 2}}, "search": "The learned potential PET-MAD began 18 scans and 40 guesses with the bonds half made, tried tops in 112 further arrangements of the spectators, and refined the lowest. Another search began from a low pose of IrCl(CO)3* that DFT had relaxed, and DFT also tried pulling that apart. DFT tried only the lowest few paths, and a lower one may exist. Moves between sites, of the spectators too, are taken to be faster than the step.", "known_errors": ["Against 15 barriers of small molecules on Ru, Rh, Ir and NiAl, derived from measurements (three are those of functionals that match molecular beams, one of them RPBE), the mean absolute error was 0.41 eV (46% of the mean size) in rev-vdW-DF2, 0.50 (55%) in r²SCAN+rVV10, 0.35 (39%) in optB88-vdW and 0.16 (18%) in RPBE. On average rev-vdW-DF2 put the 7 from the gas 0.56 eV (77%) too low, the 5 splittings on the surface 0.29 eV (31%) too low and the 3 recombinations 0.28 eV (22%) too high. In rev-vdW-DF2, 29 differences between them of over 0.2 eV (0.87 on average) were 58% off, and 86% had the right sign. So rev-vdW-DF2 missed our pass mark (0.2 eV and 25%, with differences under 50% off and 85% right in sign). RPBE met it. Trends between faces are barely tested. No measured case had a halogen, a precursor or a large ligand, or was on Mo or a silicide.", "In all 26 whole reactions that were checked against tabulated enthalpies (of metal halides, carbonyls and RuO₄), all four methods put the way from the gaseous precursor to the film too far uphill, by a mean 1.6 to 1.9 eV a molecule (47% to 57% of the mean size). Their spread doesn't show this error, and how it's shared among the steps is unknown.", "That check is of clean faces. Among spectators only two values were checked, water's binding among O on Ru and CO's barrier to burning among O on Rh (with 0.44 of a layer, against the measured 0.5), and the mean absolute error was 0.18 eV (20% of the mean size) in rev-vdW-DF2, 0.33 (37%) in r²SCAN+rVV10, 0.18 (21%) in optB88-vdW and 0.27 (30%) in RPBE. These are too few for a pass.", "A lower arrangement may exist. A fragment that is no step's reactant has seldom had such a start.", "Of 161 random states and tops on covered faces, a search twice as long from another seed found one lower by over 0.1 eV for 29 (18%), by 1.12 eV at most, and only a higher one for 25. It found one for 1 of the 2 that had none.", "In 14 random cases with no spin in the narrower cells, VASP's r²SCAN+rVV10 gave the saddles' heights over their two ends within 0.008 eV of this program's on average (1.0% of their mean size), and 0.04 eV at worst."], "outcome": "The top is a saddle that was converged on DFT's forces, with a negative curvature along its mode. DFT relaxations from its two sides gave the structures before and after it. Those could stop at 0.05 eV/Å, so either may be a shelf and no true minimum.", "top_above_the_reactants_eV": {"covered": {"rev-vdW-DF2": 0.4, "r²SCAN+rVV10": 0.53, "optB88-vdW": 0.35, "RPBE": 0.43, "range": "0.18 eV, 42% of their mean size (0.18 eV without RPBE)"}}, "top_above_the_free_molecule_eV": {"covered": {"rev-vdW-DF2": -3.15, "r²SCAN+rVV10": -3.52, "optB88-vdW": -3.11, "RPBE": -1.06, "range": "2.46 eV, 91% of their mean size (0.41 eV without RPBE)", "signs": "agree"}, "clean": {"rev-vdW-DF2": -2.94, "r²SCAN+rVV10": -3.34, "optB88-vdW": -2.84, "RPBE": -1.43}}, "rise_of_the_top_from_the_clean_face_eV": {"rev-vdW-DF2": -0.21, "r²SCAN+rVV10": -0.18, "optB88-vdW": -0.28, "RPBE": 0.37, "range": "0.65 eV, 250% of their mean size (0.10 eV without RPBE)", "signs": "differ, but only by RPBE's"}, "entrance": "PET-MAD pressed the molecule through the layer onto the slab and lifted it off in several ways, and DFT relaxed only the highest point of the lowest one or two, with the height of its centre held and springs that keep its bonds from stretching far, which can raise it. A point whose layer then moved by over 0.8 Å is passed over, so the easiest way in may be lower. It lay 7.1 Å from the slab, and at -0.11 eV against the free molecule in rev-vdW-DF2. So no clear barrier over the gas was seen, but the potential may hide one further in. The layer moved by up to 0.3 Å in that relaxation, so a point further in may lie higher.", "rates": {"about": "By transition-state theory, at kT/h over the highest in free energy of the top and the two sides, with no tunnelling, diffusion or count of equivalent paths. Where two fragments meet, a constant is per site, and is to be multiplied by both coverages. The adsorbate's atoms vibrate harmonically on a rigid slab, with imaginary modes and those under 50 cm⁻¹ raised to that, which understates the entropy of what is loosely bound. They leave out the layer's own vibrations and the entropy of its arrangements. The products apart have no energy here, so no rise to them is counted.", "°C": [200, 300, 400], "forward": {"rev-vdW-DF2_zero_point_change_to_the_top_eV": -0.02, "rev-vdW-DF2_prefactor_over_the_top_at_300_°C_per_s": "7.9e+12", "log10_rate_constant_per_s": {"rev-vdW-DF2": [8.8, 9.6, 10.1], "r²SCAN+rVV10": [7.5, 8.5, 9.2], "optB88-vdW": [9.4, 10.0, 10.5], "RPBE": [8.5, 9.3, 9.9], "range": [1.9, 1.5, 1.3], "range_without_RPBE": [1.9, 1.5, 1.3]}}, "from_the_gas": {"about": "Of an ideal gas that is trapped at every collision, and then either leaves or takes this step, on 15 sites a nm². It assumes a free way to where the path begins, which may be a ready hole in the layer, so the real chance may be orders of magnitude lower.", "collisions_per_site_and_s_at_10_Pa": [4600.0, 4200.0, 3800.0], "log10_chance_per_collision_if_the_way_in_is_free": {"rev-vdW-DF2": [0.0, 0.0, 0.0], "r²SCAN+rVV10": [0.0, 0.0, 0.0], "optB88-vdW": [0.0, 0.0, 0.0], "RPBE": [0.0, 0.0, 0.0], "range": [0.0, 0.0, 0.0], "range_without_RPBE": [0.0, 0.0, 0.0]}}}, "in_rev-vdW-DF2": {"apart": {"IrCl(CO)3*": "Ir to 1 Al and 2 Ir; C to 1 Ir (×2); Cl to 1 Al and 1 Ir"}, "along_the_path": {"before": {"eV_against_the_top_on_the_structures_mesh": -0.3, "parting_Ir1–C2_Å": 2.04, "bonded": "Ir to 1 Al and 2 Ir; C to 1 Ir (×2); Cl to 2 Al and 1 Ir"}, "top": {"eV_against_the_top_on_the_structures_mesh": 0.0, "parting_Ir1–C2_Å": 2.55, "bonded": "Ir to 2 Al and 1 Ir; C to 1 Ir (×2); Cl to 1 Al and 1 Ir"}, "after": {"eV_against_the_top_on_the_structures_mesh": -0.97, "parting_Ir1–C2_Å": 3.71, "bonded": "Ir to 2 Al and 2 Ir; C to 1 Ir (×2); Cl to 2 Al and 1 Ir"}}, "at_the_top": {"bonds_to_the_slab_Å": {"Ir1–Al(s)": [2.54, 3.04], "Ir1–Ir(s)": [2.74], "C2–Ir(s)": [1.93], "C4–Ir(s)": [2.08], "Cl8–Ir(s)": [2.48], "Cl8–Al(s)": [2.75]}, "own_bonds_Å": {"C2–O3": 1.17, "Ir1–C4": 1.91, "C4–O5": 1.21, "Ir1–C6": 1.88, "C6–O7": 1.16, "Ir1–Cl8": 2.77}, "bader_charge_e": -1.44, "bader_charges_e": {"Ir1": -0.08, "C2": 0.86, "O3": -1.11, "C4": 0.72, "O5": -1.15, "C6": 0.93, "O7": -1.1, "Cl8": -0.51}, "work_function_eV": {"the_layer_alone": 4.46, "with_it": 5.12}, "wavenumbers_cm-1": "100i 42 53 73 80 91 107 124 147 152 210 223 281 410 418 444 453 469 484 492 607 1677 1866 1988", "to_the_nearest_spectators_Å": ["O3–H(l) 2.38", "Cl8–H(l) 2.77"], "structure_Å": "Ir1 0.00 0.00 2.10; C2 -2.35 -0.98 1.99; O3 -2.78 -1.10 3.07; C4 -0.61 1.80 1.93; O5 -0.84 2.79 2.59; C6 0.54 -0.14 3.90; O7 0.96 -0.15 4.98; Cl8 0.49 -2.73 2.05; Al(s) 0.32 -1.10 -0.16; Al(s) 1.93 1.29 0.14; Ir(s) -0.68 1.45 -0.12; Ir(s) -2.37 -1.06 0.06; Ir(s) 1.20 -3.58 -0.16; H(l) -4.21 -2.94 2.58; H(l) 0.24 -5.46 2.40"}}, "notes": ["Past the top further bonds part, to give Ir(CO)2* + CO* + Cl*, so the path doesn't end at the equation's products."], "doubts": ["Some of these results are doubtful; see the notes after them."], "notes_on_the_results": {"doubts": ["In rev-vdW-DF2 5 of 6 starts of IrCl(CO)3* didn't stay as they were. The lowest of those became Ir(CO)3* + Cl*, 0.11 eV below the given state, which may be short-lived.", "On PET-MAD 12 of 56 starts of IrCl(CO)3* broke up, so it may split where it reaches the slab, as most of those starts put it in a ready hole in the layer. Its state is only the lowest that stayed whole."]}, "run_times": ["a search for a fragment's layers with the learned potential PET-MAD (168 atoms): 4,600 s on 16 vCPUs (AMD EPYC).", "anneals by molecular dynamics, and relaxations with a learned potential, and not DFT (90 atoms): 146 s on one shared H100.", "relaxations with a learned potential, and not DFT (90 atoms): 2 s on one shared H100.", "rev-vdW-DF2 relaxation of a slab in our DFT code, 5 runs (90 atoms): 130 to 311 s each on 16 vCPUs (AMD EPYC, Intel Xeon).", "rev-vdW-DF2 single point on a slab in our DFT code, with a search for lower electronic states, 4 runs (90 to 98 atoms): 19 to 629 s each on 16 vCPUs (AMD EPYC, Intel Xeon).", "a search for a fragment's poses with the learned potential PET-MAD (72 atoms): 858 s on 16 vCPUs (AMD EPYC).", "a search for a step's saddles with the learned potential PET-MAD, 3 runs (72 to 98 atoms): 655 to 2,408 s each on 16 vCPUs (AMD EPYC, Intel Xeon).", "a search for a fragment's poses among spectators with the learned potential PET-MAD (98 atoms): 1,015 s on 16 vCPUs (AMD EPYC).", "rev-vdW-DF2 search for a saddle and its ends in our DFT code, with the learned potential PET-MAD choosing the steps, 4 runs (98 atoms): 942 to 3,228 s each on 16 vCPUs (AMD EPYC, Intel Xeon).", "r²SCAN+rVV10 single point on a slab in our DFT code, with a search for lower electronic states, 2 runs (90 to 98 atoms): 94 to 112 s each on 16 vCPUs (AMD EPYC).", "optB88-vdW single point on a slab in our DFT code, with a search for lower electronic states, 2 runs (90 to 98 atoms): 32 to 127 s each on 16 vCPUs (AMD EPYC, Intel Xeon).", "RPBE single point on a slab in our DFT code, with a search for lower electronic states, 2 runs (90 to 98 atoms): 24 to 45 s each on 16 vCPUs (AMD EPYC, Intel Xeon).", "rev-vdW-DF2 force constants of an adsorbate by finite differences in our DFT code, 2 runs (98 atoms): 474 to 522 s each on 16 vCPUs (Intel Xeon)."]}